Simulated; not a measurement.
{"formula": "K2NaGaBr4", "space_group": "P2/m", "property": "relaxed structure and formation energy", "method": {"name": "r²SCAN+rVV10", "program": "dft"}, "notes": ["A learned potential took the relaxation's first steps, and DFT finished it. No distortion of lower symmetry was looked for, except any that an order of spins or orbitals brings, so the crystal may be unstable against one.", "The hull is built from a list of measured and predicted phases of these elements, in the same method. Most of those were relaxed by a learned potential and then loosely by DFT, which in a few left the potential's cell as it was.", "A label such as K1 counts that element's sites, in the structure's order.", "The formation energy is relative to bcc K, bcc Na, α-Ga and solid Br₂.", "Our list of phases has no other structure of this formula, so none was compared.", "The gap of a halide in r²SCAN+rVV10 is typically 25 to 35% too narrow, by our tests."], "values": {"formation_energy_eV_per_atom": -1.539, "energy_above_hull_meV_per_atom": 79, "cohesive_energy_eV_per_atom": 3.03, "band_gap_eV": 3.54, "gap_is_direct": false, "least_direct_gap_eV": 3.66, "density_g_per_cm3": 3.24, "volume_Å3_per_atom": 31.44, "magnetic_order": "none", "dimensions_of_bonding": 3, "is_polar": false, "nearest_neighbours_Å": {"Na–Br": 3.03, "Ga–Br": 3.12, "K–Br": 3.2}, "neighbours": {"K1": "6 Br at 3.20 Å [KBr₆ octahedron, angles 86 to 94°]", "K2": "6 Br (4 at 3.27 and 2 at 3.28 Å) [KBr₆ octahedron, angles 86 to 94°]", "Na": "6 Br (2 at 3.03 and 4 at 3.04 Å) [NaBr₆ octahedron, angles 86 to 94°]", "Ga": "6 Br at 3.12 Å [GaBr₆ octahedron, angles 85 to 95°]", "Br1": "2 Na at 3.04 Å, 1 Ga at 3.12 Å and 3 K (1 at 3.20 and 2 at 3.27 Å)", "Br2": "1 Na at 3.03 Å, 2 Ga at 3.12 Å and 3 K (2 at 3.20 and 1 at 3.28 Å)"}, "lowest_mixture_of_other_formulas": [{"formula": "KBr", "space_group": "Fm-3m", "share_of_atoms": 0.375, "formation_energy_eV_per_atom": -1.979, "structure_is_from": "the Materials Project"}, {"formula": "KGaBr3", "space_group": "P2_1/c", "share_of_atoms": 0.312, "formation_energy_eV_per_atom": -1.361, "structure_is_from": "OQMD"}, {"formula": "NaBr", "space_group": "Fm-3m", "share_of_atoms": 0.25, "formation_energy_eV_per_atom": -1.8, "structure_is_from": "the Materials Project"}, {"formula": "Ga", "share_of_atoms": 0.062}], "energy_above_that_mixture_meV_per_atom": 79}, "structure": {"cell": {"a": 7.705, "b": 4.452, "c": 7.769, "beta": 109.31}, "sites": [["K", "1a", 0, 0, 0], ["K", "1f", 0, 0.5, 0.5], ["Na", "1e", 0.5, 0.5, 0], ["Ga", "1g", 0.5, 0, 0.5], ["Br", "2m", 0.2716, 0, 0.7648], ["Br", "2n", 0.267, 0.5, 0.2468]], "relaxed_in": "r²SCAN+rVV10", "before_relaxation": {"source": "a calculated one from the Alexandria database", "space_group": "P2/m", "cell": {"a": 7.882, "b": 4.559, "c": 7.914, "beta": 109.39}, "sites": [["K", "1a", 0, 0, 0], ["K", "1f", 0, 0.5, 0.5], ["Na", "1e", 0.5, 0.5, 0], ["Ga", "1g", 0.5, 0, 0.5], ["Br", "2m", 0.2712, 0, 0.7632], ["Br", "2n", 0.268, 0.5, 0.2483]]}}, "notes_on_the_results": {"notes": ["Through its 6 Br, Na shares edges with 2 Na and 4 Ga. Through its 6 Br, Ga shares edges with 4 Na and 2 Ga. That count leaves out K.", "No moments survive from a start with parallel spins.", "The band gap is indirect, from the zone-boundary point k = (0, 0, 0.5) to the zone-boundary point k = (0.5, 0, 0). The least direct gap lies at the zone-boundary point k = (0.5, 0, 0). Here k is in the reciprocal axes of the conventional cell."], "on_the_method": {"known_error": "On compounds with a large volume per atom in our tests, it missed measured formation enthalpies by 0.06 eV per atom and volumes by 1.7% on average. Its competing phases and elements may have used any of our builds. Put on one zero, their energies agreed within 0.13 meV per atom in nine of ten, but about one magnetic run in fifty ended in another state."}}, "run_times": {"relaxation_and_ground_state": ["The learned potential PET-MAD, first guess at the structure, which DFT may not use (8 atoms): 11 s on 4 vCPUs (AMD EPYC).", "r²SCAN+rVV10 single point (8 atoms, 32 k-points, spin-polarised): 16 s on 4 vCPUs (Intel Xeon).", "r²SCAN+rVV10 relaxation (8 atoms, 32 k-points, 6 steps): 21 s on 4 vCPUs (Intel Xeon).", "r²SCAN+rVV10 relaxation (8 atoms, 144 k-points, 2 steps): 8 s on 16 vCPUs (Intel Xeon).", "r²SCAN+rVV10 single point with band energies (8 atoms, 36 k-points, bands at 96 k-points): 5 s on 16 vCPUs (Intel Xeon).", "r²SCAN+rVV10 single point with band energies (8 atoms, 36 k-points, bands at 34 k-points): 15 s on 4 vCPUs (Intel Xeon).", "Together these used 7.7 vCPU-minutes."]}}